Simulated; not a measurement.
{"formula": "Ti10CrBi4Sb", "space_group": "I422", "property": "altermagnetism and spin splitting", "method": {"name": "r²SCAN", "program": "dft", "known_error": "Its classing of a given order agreed with a second analysis for all 137 antiferromagnets in our tests, so it is as sure as the calculated order and structure."}, "notes": ["The values leave out spin–orbit coupling.", "The remaining notes are on the crystal's structure and ground state.", "r²SCAN puts the magnetic metals Cr, Fe and Co too low in energy beside many of their compounds, so one that has been made can seem unstable, most of all where that element is among its competing phases.", "r²SCAN can give a metal moments that are too large, or that the real one lacks, and can choose the wrong order."], "structure": {"cell": {"a": 10.69, "c": 5.338}, "sites": [["Ti", "4c", 0, 0.5, 0], ["Ti", "16k", 0.0733, 0.2151, 0.7647], ["Cr", "2a", 0, 0, 0], ["Bi", "8j", 0.3358, 0.8358, 0.25], ["Sb", "2b", 0, 0, 0.5]], "relaxed_in": "r²SCAN", "starting_structure": "a calculated one, made by putting other elements into a structure from the Materials Project or the Crystallography Open Database and relaxing it with the learned potential PET-OMat"}, "values": {"is_altermagnet": false, "largest_spin_moment_within_a_sphere_μB": 2.55}, "ground_state": {"method": "r²SCAN", "program": "dft", "energy_above_hull_meV_per_atom": 49, "magnetic_order": "antiferromagnetic"}, "notes_on_the_results": {"notes": ["In the calculated order, spins are parallel out to 5.34 Å, and opposed in all of the Cr–Cr pairs at 8.02 Å and in none at 10.69 Å. The real crystal's pattern can be another.", "It isn't an altermagnet, since a translation takes one spin's atoms to the other's, which makes the two spins' bands the same at every k-point. None of the orders that were searched is one."]}}